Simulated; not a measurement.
{"formula": "Ca2Pt4AuSi3", "space_group": "P-4m2", "property": "orbital make-up of the electronic states", "method": {"name": "r²SCAN, with Löwdin's projections of the states", "program": "our DFT code", "known_error": "In our tests on 61 crystals, our DFT code and VASP agreed within 0.05 eV on a centre and 1 point on a share nine times in ten, but another choice of orbitals often changes a share by 10 to 60% of itself, and typically moves a centre by 0.1 eV, or by 0.3 for an early metal's d and 0.7 for a metal's p."}, "notes": ["Our DFT code projects the states on free atoms' orbitals, made orthogonal by Löwdin's method, and our own script averages over energy, so counts and shares are approximate.", "A shell's centre is the mean energy of the middle 80% of its filled states, over all its element's atoms, and its marks are the means around their 10% and 90% points. Its count includes its share of the bonds, so a formally empty shell has one too.", "Energies are from the Fermi level, and states are counted down to −12 eV, or −17 for Si 3p. A shell may have gaps between its marks, so its centre is a mean and needn't be a level. Weight in a distant band can pull a mark far out, and the centre too.", "Densities of states are of both spins, and are converged to about 5%, except beside narrow peaks and in dips. Those at the Fermi level are averaged over about 0.1 eV, so beside a steep edge they take in its tail.", "The rest of the states lies in shells that aren't named, such as most elements' outer s, or in no orbital, as between the atoms. Most metals' empty p shells aren't projected on, so their neighbours' counts and shares take in part of that weight.", "The empty d shell of Ca is projected on for the shares, and not for the counts.", "The d shell of Ca is wide enough to take in part of the neighbours' states, so its weight at the Fermi level can be too high.", "These states are calculated without spin–orbit coupling, which would split Au 5d and Pt 5d."], "values": {"filled_shells": {"Pt 5d": {"electrons_per_atom": 9.1, "centre_eV": -4.02, "lower_mark_eV": -6.2, "upper_mark_eV": -2.0}, "Au 5d": {"electrons_per_atom": 9.7, "centre_eV": -4.82, "lower_mark_eV": -6.2, "upper_mark_eV": -2.2}, "Si 3p": {"electrons_per_atom": 3.0, "centre_eV": -4.15, "lower_mark_eV": -6.8, "upper_mark_eV": -0.6}}, "states_at_the_fermi_level_per_eV_per_atom": 0.49, "mean_states_per_eV_per_atom_in_ranges_from_the_fermi_level": {"−1.5 to 0 eV": 0.38, "−0.3 to 0 eV": 0.56, "0 to 0.3 eV": 0.45, "0 to 1.5 eV": 0.4}, "shares_at_the_fermi_level_percent": {"Si 3p": 34, "Pt 5d": 31, "Ca 3d": 13, "Au 5d": 3, "the rest": 19}, "states_at_the_fermi_level_per_eV_per_atom_of_its_element": {"Ca 3d": 0.33, "Pt 5d": 0.38, "Au 5d": 0.14, "Si 3p": 0.56}}, "structure": {"cell": {"a": 4.174, "c": 10.424}, "sites": [["Ca", "2g", 0, 0.5, 0.2546], ["Pt", "1a", 0, 0, 0], ["Pt", "1b", 0.5, 0.5, 0], ["Pt", "2g", 0, 0.5, 0.6568], ["Au", "1c", 0.5, 0.5, 0.5], ["Si", "1d", 0, 0, 0.5], ["Si", "2g", 0, 0.5, 0.8768]], "relaxed_in": "r²SCAN", "starting_structure": "a calculated one from the Alexandria database"}, "ground_state": {"method": "r²SCAN", "program": "our DFT code", "energy_above_hull_meV_per_atom": 88, "magnetic_order": "none"}, "notes_on_the_results": {"notes": ["Within 1.5 eV of the Fermi level the density of states, per eV and atom and averaged over about 0.1 eV, is highest (0.58) at −0.20 eV. Within 1.5 eV of the Fermi level it is lowest (0.26) at −1.05 eV."]}, "run_times": {"this_property": ["Our DFT code, r²SCAN single point with density of states, 2 runs (10 atoms, 324 k-points, 1,792-point k-mesh for the density of states): 27 to 30 s each on 16 vCPUs (AMD EPYC).", "Of these, the runs added for the analysis of the shells (methods run: r²SCAN) used 7.2 vCPU-minutes.", "Of these, the runs added for the analysis of the Fermi level (methods run: r²SCAN) used 8.0 vCPU-minutes.", "A calculation may also rest on runs that weren't added for it."]}}